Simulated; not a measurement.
{"material": "amorphous In₆₂Sn₂₄W₁₄ oxide", "family": "amorphous oxide semiconductors", "design": {"base": "In", "second": "Sn", "second_percent": 24, "third": "W", "third_percent": 14, "fourth": null, "fourth_percent": 0}, "nominal_atomic_percent": {"In": 21.91, "O": 64.66, "Sn": 8.48, "W": 4.95}, "method": "One cell of this glass, which learned potentials quenched from the melt and DFT then relaxed. One cell's values scatter about the glass's. Springs kept the hot anions from pairing. So fast a quench leaves more disorder than a real glass has, and the composition may really crystallise or unmix. VASP then calculated the cells in r²SCAN+rVV10 at one k-point, without spin. A cell counts as relaxed if no force is over 0.15 eV/Å. A learned potential proposes how the ions follow a strain or a field, and directions in which it slides are pinned. That can leave one cell's modulus a fifth too high. The moduli are Voigt's averages, an upper bound. Neighbours are counted within 1.32 times the cation's usual distance to its three nearest anions, and their means are over the cations. The mean bond length averages each kind of bond's median. The formation energy is from the elements' crystals and molecules, whose runs had their own cutoff and k-meshes, with no correction. The electrons' responses are plain r²SCAN's. ε∞ is from our DFT code, by perturbation theory on a 3×3×3 mesh, with the cells as VASP had relaxed them. The ions' part of κ is VASP's, with Born charges from a finite field at one k-point. The spectrum is VASP's, of independent electrons on a 3×3×3 mesh, with the empty bands raised by HSE06's shift. Tauc's line is fitted where α is 30,000 to 200,000 per cm, and no gap is given where it ends well below the cells' lowest transitions. The index is at 633 nm, from our DFT code's ε∞, with that spectrum's dispersion.", "check_against_measurements": {"summary": "Against measurements on dense films and bulk glasses of oxides and oxynitrides, this method's mean error, and its root-mean-square error in a change, were: density 1% low and 5% (45 cases); Young's modulus 18% low and 21% (29 cases); index 1% high and 3% (34 cases); dielectric constant κ 3% low and 37% (76 cases); Tauc gap 13% low and 23% (31 cases, and 1 with no value). Over amorphous materials of all sorts, they were 1% high and 2% for 50 bond lengths, and 1% high and 13% for 53 coordination numbers. No formation energy or thermal conductivity was compared. Those cases had ε∞ from VASP's finite field at one k-point, so the index and κ with our DFT code's ε∞ haven't been compared with measurements.", "properties": {"density": {"bar": "met", "least_change_taken_as_resolved": "12%"}, "Young's modulus": {"bar": "missed, with an error in a change of 21% (23% among films), against a bar of 11% and 64% for predicting no change", "least_change_taken_as_resolved": "26%"}, "refractive index": {"bar": "missed, with an error in a change of 4.1% among films, against a bar of 3.5% and 19% for predicting no change", "least_change_taken_as_resolved": "7%"}, "dielectric constant κ": {"bar": "missed, with an error in a change of 37% (45% among films), against a bar of 15% and 90% for predicting no change", "least_change_taken_as_resolved": "57%"}, "mean bond length": {"bar": "missed, with an error in a change of 2.7% among films, against a bar of 2% and 22% for predicting no change", "least_change_taken_as_resolved": "4%"}, "mean coordination number": {"bar": "missed, with an error in a change of 13% (15% among films), against a bar of 10% and 69% for predicting no change", "least_change_taken_as_resolved": "17%"}}}, "atoms_in_the_cell": {"In": 22, "O": 64, "Sn": 8, "W": 5}, "density_g_per_cm3": 6.999, "youngs_modulus_gpa": 103.784, "mean_coordination": 5.743, "mean_bond_length_angstrom": 2.103, "formation_energy_ev_per_atom": -1.873, "static_dielectric_constant": 17.858, "refractive_index": 2.17, "tauc_gap_ev": 3.059, "bulk_modulus_gpa": 96.428, "shear_modulus_gpa": 39.294, "electronic_dielectric_constant": 4.473, "hse06_gap_between_levels_at_gamma_ev": 2.891, "failures": [], "structure_from_the_learned_potential": {"cubic_cell_side_angstrom": 10.908, "positions_angstrom": {"In": [[9.234, 8.587, 9.644], [3.542, 6.917, 6.518], [5.946, 8.659, 4.99], [5.396, 0.89, 6.057], [2.56, 7.049, 3.462], [0.151, 2.317, 3.835], [8.583, 7.188, 6.189], [3.13, 0.273, 8.759], [5.856, 5.393, 0.191], [2.356, 10.229, 4.406], [2.498, 4.222, 1.772], [10.396, 8.359, 3.594], [10.793, 6.134, 0.862], [5.195, 10.88, 2.725], [8.601, 10.811, 5.008], [0.874, 1.528, 6.946], [9.305, 5.273, 8.787], [2.556, 3.353, 9.662], [7.363, 2.316, 3.249], [5.0, 3.988, 7.752], [8.701, 5.322, 3.549], [3.063, 3.759, 5.025]], "O": [[3.764, 5.091, 3.307], [7.146, 7.122, 10.701], [1.401, 8.758, 3.092], [1.798, 7.558, 10.805], [1.147, 3.507, 6.134], [8.471, 3.414, 9.214], [7.4, 9.252, 8.793], [7.846, 9.057, 5.702], [4.592, 5.074, 5.9], [1.428, 4.801, 10.709], [10.49, 6.866, 9.826], [8.97, 3.677, 2.135], [7.172, 6.719, 4.655], [5.025, 8.839, 9.828], [4.189, 6.653, 10.467], [4.052, 2.436, 6.365], [9.357, 4.82, 0.04], [6.982, 4.171, 4.044], [9.185, 9.926, 3.101], [0.384, 4.915, 8.033], [3.794, 8.225, 1.747], [0.259, 1.06, 2.194], [9.952, 1.955, 10.849], [4.466, 10.268, 4.866], [1.227, 5.85, 2.355], [10.618, 9.491, 5.596], [6.627, 0.649, 4.323], [9.136, 1.758, 4.367], [4.504, 2.447, 9.341], [2.718, 2.03, 0.541], [5.414, 7.755, 7.01], [8.067, 1.381, 1.455], [2.267, 7.718, 8.073], [2.053, 3.023, 3.373], [7.449, 0.613, 6.844], [4.991, 0.012, 7.983], [7.553, 1.13, 9.434], [3.086, 10.888, 2.532], [10.435, 4.288, 4.44], [6.049, 5.43, 8.93], [9.263, 5.109, 6.586], [5.317, 2.069, 2.441], [3.084, 4.97, 8.354], [6.765, 3.377, 0.333], [1.679, 1.726, 8.792], [9.217, 7.043, 2.14], [4.41, 7.323, 4.463], [0.189, 10.135, 0.387], [6.332, 9.102, 2.815], [1.179, 0.903, 5.037], [2.194, 8.448, 5.614], [2.896, 10.103, 10.551], [1.856, 10.406, 7.272], [0.054, 7.112, 6.853], [8.408, 9.423, 0.503], [8.276, 7.017, 8.229], [6.874, 3.121, 7.123], [10.619, 9.34, 8.327], [9.755, 1.877, 7.309], [1.823, 5.847, 5.36], [6.382, 6.18, 2.134], [5.432, 0.321, 0.368], [4.179, 4.162, 0.539], [10.002, 6.647, 4.681]], "Sn": [[6.298, 7.459, 8.783], [4.949, 2.288, 0.475], [1.568, 6.184, 9.147], [6.177, 10.558, 9.567], [9.565, 0.049, 1.377], [1.774, 0.301, 1.066], [7.416, 7.947, 1.622], [5.574, 5.626, 4.032]], "W": [[0.773, 8.84, 6.942], [3.475, 8.224, 0.035], [8.063, 2.008, 7.891], [8.674, 3.09, 0.359], [0.165, 5.14, 5.996]]}}, "structure_relaxed_by_dft": {"cubic_cell_side_angstrom": 10.874, "positions_angstrom": {"In": [[9.239, 8.621, 9.626], [3.533, 6.855, 6.528], [5.912, 8.628, 4.978], [5.391, 0.872, 6.041], [2.55, 7.022, 3.46], [0.131, 2.312, 3.807], [8.55, 7.174, 6.167], [3.161, 0.307, 8.728], [5.83, 5.367, 0.179], [2.345, 10.2, 4.387], [2.464, 4.217, 1.756], [10.377, 8.331, 3.581], [10.746, 6.13, 0.871], [5.174, 10.844, 2.705], [8.594, 10.766, 4.999], [0.891, 1.517, 6.919], [9.246, 5.285, 8.78], [2.524, 3.363, 9.611], [7.33, 2.304, 3.244], [4.99, 3.968, 7.722], [8.691, 5.289, 3.552], [3.053, 3.72, 4.991]], "O": [[3.753, 5.053, 3.279], [7.143, 7.078, 10.667], [1.408, 8.737, 3.05], [1.799, 7.504, 10.797], [1.175, 3.503, 6.136], [8.472, 3.406, 9.191], [7.411, 9.238, 8.75], [7.807, 9.034, 5.694], [4.592, 5.033, 5.873], [1.402, 4.792, 10.677], [10.445, 6.875, 9.805], [8.952, 3.641, 2.133], [7.155, 6.699, 4.628], [5.05, 8.828, 9.824], [4.198, 6.64, 10.356], [4.036, 2.408, 6.346], [9.318, 4.805, 0.058], [6.96, 4.153, 4.035], [9.14, 9.879, 3.088], [0.374, 4.89, 8.034], [3.807, 8.173, 1.731], [0.25, 1.004, 2.202], [9.919, 1.912, 10.837], [4.439, 10.232, 4.855], [1.2, 5.834, 2.371], [10.599, 9.466, 5.566], [6.608, 0.629, 4.308], [9.099, 1.748, 4.359], [4.468, 2.438, 9.302], [2.689, 2.012, 0.529], [5.384, 7.731, 7.007], [8.009, 1.375, 1.445], [2.274, 7.737, 8.075], [2.022, 3.015, 3.34], [7.452, 0.606, 6.833], [5.019, 0.023, 7.969], [7.548, 1.162, 9.43], [3.074, 10.839, 2.505], [10.4, 4.261, 4.448], [6.067, 5.388, 8.89], [9.231, 5.099, 6.573], [5.266, 2.081, 2.455], [3.072, 5.001, 8.307], [6.722, 3.354, 0.334], [1.657, 1.715, 8.781], [9.174, 7.024, 2.143], [4.389, 7.287, 4.46], [0.147, 10.06, 0.359], [6.294, 9.064, 2.807], [1.191, 0.924, 5.004], [2.188, 8.405, 5.591], [2.872, 10.053, 10.495], [1.903, 10.385, 7.229], [0.073, 7.088, 6.86], [8.313, 9.421, 0.495], [8.252, 7.019, 8.198], [6.868, 3.132, 7.086], [10.616, 9.363, 8.301], [9.749, 1.91, 7.27], [1.824, 5.827, 5.339], [6.33, 6.159, 2.12], [5.401, 0.33, 0.377], [4.133, 4.166, 0.51], [9.991, 6.625, 4.679]], "Sn": [[6.29, 7.437, 8.767], [4.893, 2.285, 0.487], [1.54, 6.193, 9.121], [6.204, 10.532, 9.563], [9.51, 0.039, 1.37], [1.747, 0.272, 1.048], [7.376, 7.911, 1.619], [5.554, 5.599, 4.013]], "W": [[0.804, 8.824, 6.925], [3.476, 8.201, 0.019], [8.056, 2.016, 7.852], [8.629, 3.06, 0.343], [0.172, 5.126, 6.001]]}}, "run_times": ["r²SCAN response to a field in our DFT code, 4 runs (99 to 102 atoms): 30 to 40 s each on one H100."]}